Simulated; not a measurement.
{"material": "amorphous SiO₂/largely crystalline HfO₂ with an oxide layer of 75% Mg and 25% V", "family": "dipole layers between amorphous silica and largely crystalline hafnia", "design": {"dopant": "V", "codopant": "Mg", "share": 75}, "added_cations_1e14_per_cm2": {"Mg": 5.44, "V": 1.81}, "method": "Learned potentials made this structure. NEP89 quenched the two films, and PET-MAD relaxed them, and then, with every mass set to 25 u, melted the middle of the stack at 5000 K, held it at 3200 K for 4.5 ps, cooled it to 1400 K in 9 ps and then to 100 K, and relaxed it. r²SCAN at 500 eV (PAW, Γ point, dipole correction) then relaxed it for up to 12 steps, towards 0.12 eV/Å. Atoms tagged 0 stayed where the potentials put them, and those tagged 2 moved as one body. The undoped stacks' and crystalline oxides' values were calculated beforehand in the DFT code, with the same PAW files. A threshold shift is the vacuum step of a blank, which is the same stack with a layer of HfO₂, less this stack's.", "check_against_measurements": "This method missed its check: for six elements, differences between mean shifts were 0.32 V off, where 0.25 was allowed and predicting no change gives 0.44. That supports a large change's direction, and not its size. The other quantities are unchecked. No measured shift was compared for V.", "limits": "There is no silicon channel, gate metal or fixed charge, and the layer was put at the interface by hand. The potentials have no explicit long-range electrostatics. PET-MAD's energies favour large dipoles more than r²SCAN's do, so it probably exaggerates differences between layers. The slab's free faces can set its gap. The melt's height is fixed by an assumed volume for each oxide, which the added thickness mostly repeats.", "note": "This is one small glass. Its step scatters from glass to glass by 0.6 to 1.2 V, depending on the layer, so only the mean of many is a prediction. A state's shares are as the DFT code divides it among the atoms, and another division would give other shares.", "zero_of_the_shifts": "The blank only adds HfO₂ to HfO₂, which should shift nothing, yet its vacuum step lies 0.26 ± 0.05 V from that of the stack with no layer, for an unknown cause. So the zero of these shifts is unsure by about that much, and those from the blank were mostly more negative than the measured ones.", "threshold_shift_of_all_cells_V": {"mean": -0.298, "standard_error": 0.081, "cells": 127, "mean_from_the_stack_with_no_layer": -0.029}, "r2SCAN": {"vacuum_step_hafnia_less_silica_eV": -1.647, "slab_gap_eV": 1.923, "highest_filled_state_shares": {"O": 0.95, "Si": 0.04, "Hf": 0.0, "Mg": 0.02, "V": 0.0}, "lowest_empty_state_shares": {"O": 0.29, "Si": 0.01, "Hf": 0.02, "Mg": 0.0, "V": 0.68}, "threshold_shift_V": 0.039, "largest_force_left_eV_per_angstrom": 0.483, "dopants": {"Mg": {"effective_coordination_number": 3.73, "oxygen_bond_angstrom": 2.001, "share_of_its_oxygens_on_Si": 0.82, "share_of_its_oxygens_on_Hf": 0.24}, "V": {"effective_coordination_number": 4.39, "oxygen_bond_angstrom": 1.769, "share_of_its_oxygens_on_Si": 0.3, "share_of_its_oxygens_on_Hf": 0.7}}, "Si_O_Si_bridges": 39, "oxygens_on_one_Si": 18, "O_O_bonds": 0}, "structure_from_the_learned_potentials": {"cell_angstrom": [10.5, 10.5, 28.0], "elements": "O O O Si O Si O Si O O O Si Si O Si O Si O O Si O O O Si Si O O O Si Si O Si O Si O Si O Si O Si O O Si O Si O O O O Si O O O O O O O O O O Si O Si O Si O O O O O Si O Hf Hf O Hf O O O O O O Hf O Hf Hf O Hf O Hf O O O O O Hf Hf Hf O O Hf O Hf O O O O Hf Hf O O O Hf O O O Hf O O Hf O O O Hf O O O O O O Hf O Hf O O O Hf O O Hf O O Hf O O O Mg Mg V V Mg O O O O Mg O O O Mg O O Mg", "tags": "1110100110100011111010010000001110010101011001001011010100111100100011102221121221221211112211121112121211212121221211222122212121112122121212211111111111111111111", "positions_angstrom": [[2.542, 6.115, 9.752], [2.644, 4.904, 12.0], [5.05, 0.471, 9.736], [3.048, 6.274, 8.25], [6.138, 6.089, 9.794], [3.704, 4.766, 5.785], [3.866, 1.414, 7.295], [9.424, 6.184, 15.723], [9.573, 10.449, 12.05], [5.513, 8.206, 5.17], [7.207, 4.623, 11.995], [8.765, 9.824, 6.103], [5.03, 0.634, 8.112], [2.208, 0.648, 5.346], [9.412, 0.867, 13.4], [6.811, 10.197, 11.464], [5.671, 7.29, 8.803], [8.454, 8.18, 11.249], [8.055, 1.34, 9.751], [8.962, 6.721, 6.294], [3.568, 7.318, 12.679], [8.94, 5.704, 7.574], [10.147, 10.12, 5.258], [2.854, 5.944, 13.202], [7.987, 1.631, 8.089], [7.657, 6.452, 5.323], [0.04, 3.918, 8.731], [5.44, 9.821, 7.22], [5.764, 9.775, 5.614], [8.961, 4.293, 8.37], [0.229, 5.505, 16.496], [6.898, 8.619, 11.163], [0.832, 1.338, 9.042], [3.611, 1.467, 5.695], [2.461, 5.691, 5.182], [4.91, 7.986, 13.454], [8.666, 0.412, 7.292], [6.494, 0.931, 10.469], [1.766, 6.825, 7.429], [1.022, 10.189, 8.973], [6.324, 6.992, 7.367], [7.884, 4.186, 9.658], [3.404, 3.767, 11.044], [6.371, 1.542, 8.162], [6.106, 6.777, 5.762], [6.364, 2.171, 11.444], [8.414, 3.063, 7.44], [5.112, 5.533, 5.359], [2.218, 9.549, 9.788], [1.471, 6.856, 5.82], [6.303, 8.515, 9.651], [10.153, 9.515, 9.65], [4.819, 0.511, 5.018], [8.205, 6.131, 16.758], [8.879, 8.308, 6.699], [4.919, 4.129, 10.587], [3.632, 4.993, 7.405], [3.628, 3.132, 5.372], [8.821, 10.406, 14.566], [0.096, 2.854, 11.14], [9.832, 9.092, 11.181], [4.548, 9.45, 13.947], [1.202, 9.896, 5.765], [1.726, 8.403, 5.285], [6.478, 4.724, 10.578], [1.096, 9.805, 7.369], [4.09, 7.516, 8.448], [7.354, 10.024, 5.286], [3.366, 2.537, 12.126], [2.394, 3.322, 9.852], [0.844, 2.834, 9.691], [10.402, 6.494, 5.552], [4.139, 9.351, 22.548], [9.396, 9.346, 22.56], [5.286, 0.598, 22.982], [2.395, 9.303, 18.58], [1.5, 4.146, 19.373], [0.36, 2.346, 21.163], [9.402, 4.376, 18.733], [5.612, 5.85, 21.163], [5.282, 4.101, 22.977], [7.315, 2.51, 17.353], [4.135, 5.848, 22.547], [8.142, 2.346, 20.977], [9.603, 9.574, 16.17], [1.477, 0.598, 21.445], [6.872, 4.109, 19.311], [2.173, 4.71, 15.757], [1.782, 2.958, 16.91], [8.481, 2.524, 18.888], [0.363, 9.348, 21.165], [8.137, 5.85, 20.976], [1.941, 0.665, 19.302], [9.567, 7.086, 19.006], [4.183, 4.097, 16.268], [1.472, 7.597, 21.441], [2.709, 2.509, 18.76], [9.406, 9.368, 19.196], [8.244, 9.296, 17.598], [2.846, 0.603, 22.92], [4.51, 0.121, 15.584], [0.039, 7.592, 22.975], [3.728, 6.17, 18.967], [5.282, 7.598, 22.978], [9.517, 0.818, 19.109], [6.896, 7.599, 19.336], [8.1, 0.598, 22.938], [6.092, 9.3, 18.478], [4.137, 2.348, 22.55], [4.288, 8.148, 18.812], [2.885, 5.845, 20.958], [9.851, 7.747, 15.295], [1.473, 4.096, 21.443], [2.891, 9.359, 20.96], [4.337, 1.794, 17.844], [5.617, 9.351, 21.168], [5.52, 3.361, 17.689], [3.729, 5.259, 14.391], [2.842, 4.099, 22.916], [9.394, 2.344, 22.56], [0.357, 5.845, 21.16], [0.126, 0.853, 16.299], [8.097, 7.599, 22.933], [6.727, 4.099, 21.459], [0.039, 4.095, 22.977], [1.31, 3.425, 14.493], [2.89, 2.346, 20.959], [5.866, 9.69, 16.641], [2.843, 7.6, 22.91], [1.507, 6.17, 14.051], [7.87, 5.903, 18.711], [5.361, 7.062, 14.746], [9.391, 5.844, 22.559], [6.693, 0.446, 19.386], [8.096, 4.097, 22.933], [8.146, 9.356, 20.977], [0.531, 5.736, 18.548], [0.043, 0.595, 22.98], [1.776, 7.349, 19.348], [6.732, 0.599, 21.462], [5.551, 5.766, 17.412], [5.616, 2.348, 21.169], [6.727, 7.599, 21.46], [6.063, 7.862, 12.32], [2.635, 1.047, 15.106], [0.468, 1.244, 13.758], [8.497, 2.789, 11.245], [7.921, 4.122, 13.74], [5.26, 5.5, 15.634], [1.249, 1.81, 15.443], [2.155, 7.822, 10.624], [4.128, 4.12, 19.044], [2.483, 5.882, 17.472], [8.619, 2.274, 13.17], [9.185, 5.544, 14.258], [5.074, 2.027, 12.927], [0.443, 8.068, 11.826], [5.312, 1.665, 14.758], [3.12, 9.8, 16.938], [10.358, 6.988, 13.378], [0.423, 9.182, 17.864], [6.491, 4.577, 15.1], [1.385, 2.64, 12.664]]}, "structure_after_r2SCAN": {"cell_angstrom": [10.5, 10.5, 28.0], "elements": "O O O Si O Si O Si O O O Si Si O Si O Si O O Si O O O Si Si O O O Si Si O Si O Si O Si O Si O Si O O Si O Si O O O O Si O O O O O O O O O O Si O Si O Si O O O O O Si O Hf Hf O Hf O O O O O O Hf O Hf Hf O Hf O Hf O O O O O Hf Hf Hf O O Hf O Hf O O O O Hf Hf O O O Hf O O O Hf O O Hf O O O Hf O O O O O O Hf O Hf O O O Hf O O Hf O O Hf O O O Mg Mg V V Mg O O O O Mg O O O Mg O O Mg", "tags": "1110100110100011111010010000001110010101011001001011010100111100100011102221121221221211112211121112121211212121221211222122212121112122121212211111111111111111111", "positions_angstrom": [[2.476, 6.18, 9.732], [3.253, 4.894, 11.76], [5.079, 0.458, 9.747], [3.048, 6.274, 8.25], [6.038, 6.024, 9.797], [3.704, 4.766, 5.785], [3.866, 1.414, 7.295], [9.668, 5.998, 15.454], [9.601, 10.428, 11.931], [5.513, 8.206, 5.17], [7.128, 4.568, 11.962], [8.765, 9.824, 6.103], [5.03, 0.634, 8.112], [2.208, 0.648, 5.346], [9.526, 0.785, 13.32], [6.926, 10.087, 11.387], [5.667, 7.247, 8.795], [8.605, 8.102, 11.086], [8.048, 1.353, 9.75], [8.962, 6.721, 6.294], [3.754, 7.385, 12.615], [8.94, 5.704, 7.574], [10.147, 10.12, 5.258], [3.147, 5.923, 12.964], [7.987, 1.631, 8.089], [7.657, 6.452, 5.323], [0.04, 3.918, 8.731], [5.44, 9.821, 7.22], [5.764, 9.775, 5.614], [8.961, 4.293, 8.37], [0.484, 5.313, 16.19], [7.047, 8.532, 11.049], [0.862, 1.385, 8.924], [3.611, 1.467, 5.695], [2.461, 5.691, 5.182], [5.167, 7.936, 13.346], [8.666, 0.412, 7.292], [6.511, 0.878, 10.522], [1.766, 6.825, 7.429], [1.084, 10.256, 8.925], [6.324, 6.992, 7.367], [7.94, 4.194, 9.663], [3.658, 3.557, 10.916], [6.371, 1.542, 8.162], [6.106, 6.777, 5.762], [6.433, 2.003, 11.633], [8.414, 3.063, 7.44], [5.112, 5.533, 5.359], [2.328, 9.702, 9.734], [1.471, 6.856, 5.82], [6.396, 8.457, 9.567], [10.246, 9.547, 9.574], [4.819, 0.511, 5.018], [8.452, 5.864, 16.482], [8.879, 8.308, 6.699], [5.124, 3.77, 10.249], [3.632, 4.993, 7.405], [3.628, 3.132, 5.372], [8.956, 10.307, 14.476], [0.18, 2.789, 11.078], [9.927, 9.08, 11.079], [4.916, 9.451, 13.784], [1.202, 9.896, 5.765], [1.726, 8.403, 5.285], [6.511, 4.647, 10.497], [1.096, 9.805, 7.369], [4.09, 7.516, 8.448], [7.354, 10.024, 5.286], [3.549, 2.393, 12.062], [2.476, 3.245, 9.832], [0.904, 2.845, 9.624], [10.402, 6.494, 5.552], [4.439, 8.96, 22.224], [9.696, 8.955, 22.236], [5.586, 0.207, 22.658], [2.659, 8.909, 18.27], [1.828, 3.776, 19.063], [0.66, 1.955, 20.84], [9.715, 4.001, 18.378], [5.911, 5.459, 20.839], [5.582, 3.71, 22.654], [7.704, 2.05, 16.938], [4.435, 5.456, 22.224], [8.442, 1.955, 20.654], [9.846, 9.356, 15.946], [1.777, 0.207, 21.122], [7.187, 3.701, 18.924], [2.385, 4.55, 15.422], [2.096, 2.696, 16.606], [8.751, 2.165, 18.548], [0.663, 8.957, 20.841], [8.437, 5.459, 20.653], [2.268, 0.283, 18.97], [9.84, 6.712, 18.729], [4.376, 3.939, 15.926], [1.772, 7.206, 21.118], [3.027, 2.18, 18.443], [9.685, 8.957, 18.909], [8.492, 8.917, 17.336], [3.146, 0.212, 22.597], [4.695, -0.124, 15.587], [0.339, 7.201, 22.652], [4.085, 5.738, 18.603], [5.582, 7.207, 22.655], [9.771, 0.426, 18.795], [7.171, 7.183, 19.047], [8.4, 0.207, 22.615], [6.378, 8.895, 18.228], [4.436, 1.956, 22.226], [4.527, 7.796, 18.516], [3.185, 5.453, 20.635], [10.09, 7.564, 15.044], [1.773, 3.705, 21.119], [3.191, 8.968, 20.637], [4.559, 1.222, 17.434], [5.917, 8.96, 20.845], [5.799, 2.695, 16.867], [3.957, 5.267, 14.21], [3.142, 3.708, 22.593], [9.694, 1.953, 22.236], [0.657, 5.454, 20.836], [0.544, 0.532, 16.075], [8.397, 7.208, 22.61], [7.027, 3.708, 21.136], [0.339, 3.704, 22.654], [1.576, 3.191, 14.235], [3.189, 1.955, 20.636], [6.086, 9.333, 16.414], [3.143, 7.209, 22.587], [1.706, 5.962, 13.687], [8.148, 5.487, 18.414], [5.629, 6.963, 14.598], [9.691, 5.453, 22.235], [6.944, 0.082, 19.071], [8.396, 3.706, 22.61], [8.446, 8.965, 20.654], [0.812, 5.396, 18.27], [0.343, 0.204, 22.657], [2.015, 7.012, 19.059], [7.031, 0.208, 21.139], [5.707, 5.7, 17.167], [5.916, 1.957, 20.846], [7.026, 7.208, 21.136], [6.279, 7.716, 12.197], [2.964, 0.851, 14.709], [0.62, 1.052, 13.589], [8.609, 2.648, 11.211], [8.045, 4.05, 13.604], [5.462, 5.363, 15.455], [1.572, 1.569, 15.196], [2.239, 7.946, 10.503], [4.486, 3.651, 18.471], [2.72, 5.567, 17.212], [8.78, 2.215, 13.138], [9.404, 5.396, 13.979], [5.164, 1.883, 13.117], [0.585, 8.115, 11.712], [5.594, 1.668, 15.048], [3.269, 9.324, 16.526], [10.561, 6.844, 13.115], [0.681, 8.818, 17.578], [6.708, 4.334, 15.049], [1.55, 2.357, 12.445]]}, "run_times": ["melt and quench of 2 cells with the learned potential PET-MAD, 64 runs (163 atoms): 3,228 to 6,364 s each on 4 vCPUs (AMD EPYC, Intel Xeon).", "r²SCAN relaxation, 128 runs (163 atoms): 107 to 753 s each on 16 vCPUs (AMD EPYC, Intel Xeon).", "HSE06 single point, 4 runs (163 atoms): 547 to 902 s each on 16 vCPUs (AMD EPYC, Intel Xeon)."]}